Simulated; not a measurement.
{"formula": "Na3Np2TiS6", "space_group": "C2/m", "property": "refractive index and optical absorption", "method": {"name": "r²SCAN by independent particles, moved to HSE06's gap, without excitons, local fields, phonons or spin–orbit coupling", "program": "dft", "known_error": "In our test on PbTe, whose gap spin–orbit coupling nearly closes, this method falsely made it a solar cell of 28% efficiency."}, "notes": ["Spin–orbit coupling, which is left out, splits a partly filled f shell, and may change the gap and this spectrum markedly.", "HSE06 can hold up moments and open a false gap in a compound that is really a metal, as many with one d electron or a mixed valence are.", "The onsets share the error of HSE06's gap. We have no test on such magnets, and in our tests on four magnetic dioxides of actinides HSE06 missed the measured gap by 0.3 eV on average.", "Coordinates of k are in the reciprocal axes of the conventional cell.", "The remaining notes are on the crystal's structure and ground state.", "A partly filled 5f shell has several states in r²SCAN, and a calculation can end in one that is up to 0.1 eV per atom above the lowest, with another gap and another ranking of the magnetic orders.", "The ground state's moments on neptunium are the spins alone, without the orbital moments that spin–orbit coupling brings. The real moments on neptunium, and their order, may be quite different, or they may vanish.", "r²SCAN puts the filled 5f levels of neptunium too high and the empty ones too low, so the real gap may be much wider than r²SCAN's.", "r²SCAN can choose the wrong magnetic order, or give one to a crystal that really has none."], "caution": "Some of these results are doubtful; see the notes after them.", "structure": {"cell": {"a": 6.8, "b": 11.839, "c": 7.026, "beta": 109.16}, "sites": [["Na", "2a", 0, 0, 0], ["Na", "4g", 0, 0.3336, 0], ["Np", "4h", 0, 0.1651, 0.5], ["Ti", "2d", 0, 0.5, 0.5], ["S", "4i", 0.263, 0, 0.7257], ["S", "8j", 0.2289, 0.3452, 0.7253]], "relaxed_in": "r²SCAN", "starting_structure": "a calculated one from the Alexandria database"}, "values": {"refractive_index_at_long_wavelengths": 2.84, "electronic_permittivity": 8.33, "refractive_index_at_589_nm": 1.72, "refractive_index_at_589_nm_by_polarisation": {"at 28° from b": 0.8, "at 28° from a": 2.09, "perpendicular to the ab plane": 2.27}, "birefringence_at_long_wavelengths": 1.262, "birefringence_at_589_nm": 1.472, "abbe_number": null, "onset_of_direct_absorption_at_1_per_μm_eV": 1.21, "onset_above_band_gap_eV": 0.29, "onset_of_direct_absorption_at_10_per_μm_eV": 1.32, "direct_absorption_at_589_nm_per_μm": 11, "efficiency_of_an_ideal_solar_cell_0.5_μm_thick_by_direct_absorption_percent": 22.9}, "ground_state": {"method": "r²SCAN", "program": "dft", "energy_above_hull_meV_per_atom": 29, "magnetic_order": "ferromagnetic", "kind_of_order_is_decided_in_this_method": false}, "notes_on_the_results": {"notes": ["Spin–orbit coupling takes much of r²SCAN's gap, so this spectrum, which lacks it, may be far from the real one.", "Every transition is moved up by 0.97 eV, which makes the least direct gap 1.21 eV, as in HSE06. The band gap in HSE06 is 0.93 eV, and without phonons nothing is absorbed between the two.", "The transition across r²SCAN's least direct gap, at the zone-boundary point k = (0, 1, 0), is weak: its Kane energy 2|p|²/m is 0.49 eV, as a mean over polarisations. That is summed over the 2 transitions within about 0.03 eV of the lowest. The first transition at that point whose mean Kane energy is 1 eV or more lies 2.97 eV higher.", "Some polarisation reaches 1 per μm at 1.21 eV, and at 1.37 eV all of them do, a spread of 0.15 eV. The first polarisation lies at 8° from b and the last perpendicular to the ab plane, 89° apart.", "Up to 8 eV, the mean ε₂, smoothed by 0.1 eV, has peaks of 13 at 1.5 eV, 2.3 at 2.9 eV and 6.1 at 5.7 eV.", "Light of 589 nm lies above the direct gap, so the index there is the real part of a complex one, which we haven't tested and which can change fast with the wavelength. The mean index rises by 0.7910 from 656 to 486 nm, for an Abbe number of 0.9, which doesn't count, since the crystal absorbs at or near those wavelengths.", "The mean indices, the absorption, its onsets and the efficiency are from n and k averaged over the three principal polarisations, whose permittivities are the eigenvalues of the complex tensor. The electronic permittivity is the mean of those eigenvalues in the static limit, and so needn't be the mean index squared. At 589 nm the three polarisations have indices of 0.80, 2.09 and 2.27, and coefficients 4πk/λ of 24, 5.9 and 2.6 per μm. The onsets that are given for single polarisations are for linear ones, which needn't be these. Where the polarisations differ much, a real film or powder can be far from their mean, depending on its grains' size and orientation. Strong transitions at lower photon energies push at least one polarisation's ε₁ near or below zero there. Local fields and those transitions' lifetimes would move and weaken that resonance, so the values at this wavelength are only rough.", "Sunlight (AM1.5G) offers 51.8 mA/cm² above the band gap of 0.93 eV, of which a film 500 nm thick on a mirror, with no reflection at its front, absorbs 39.2 by direct transitions. With only the radiative loss of a perfect absorber with that gap, a film's efficiency would be 22.9%. That is as uncertain as the absorption near the edge.", "The shift exceeds the gap that it corrects, so the strength of the absorption near the edge is uncertain. Where that absorption is strong, the index is uncertain too, even at long wavelengths. In a magnet one shift for all transitions is crude, and those within an ion's own shell, which colour many such crystals, are missing. Its magnetic order, with its orbitals, has less symmetry than the given structure, and so adds to any difference between polarisations. Domains, or warmth, would average that part out. With Np, spin–orbit coupling could lower the edge by anything from almost nothing to about 1.2 eV, and no value from this spectrum is corrected for that. If p, d or f levels of Np form a band edge, spin–orbit coupling mixes them, which can brighten a weak or forbidden transition, though not one that parity forbids, and can shrink the spread between polarisations. r²SCAN misplaces the f levels of Np, so the transitions from or to them are unreliable.", "The remaining notes are on the crystal's structure and ground state.", "The magnetic order is undecided, since an order that lay near or below parallel spins in rougher runs has no final run on this structure.", "The gap depends on the magnetic order: on the k-points of the final runs in r²SCAN, an order with opposed spins at +16.8 meV per Np or Ti atom has a gap of about 0.4 eV, where the given order has none.", "A distortion to a lower symmetry strains the crystal by up to 0.5% and shifts atoms by up to 0.04 Å, which is averaged out in the structure that is given."]}, "run_times": {"this_property": ["HSE06 single point with band energies, 2 runs (12 atoms, 3×3×3 k-mesh, bands at 10 k-points, spin-polarised): 7.0 to 13 min each on 16 vCPUs (Intel Xeon).", "PBEsol+U single point, 2 runs (12 atoms, 12 k-points, spin-polarised): 21 s to 3.3 min each on 4 vCPUs (Intel Xeon).", "PBEsol+U search for the lowest filling of the orbitals (12 atoms, 12 k-points, spin-polarised, light settings): 4.2 min on 4 vCPUs (Intel Xeon).", "r²SCAN single point with independent-particle optics, 2 runs (12 atoms, 384 k-points, spin-polarised): 10 min (1 k-point for the optics, 45 empty bands) and 25 min (80 empty bands, k·p interpolation between the k-points) on 32 vCPUs (Intel Xeon).", "Together these used 25 vCPU-hours."]}}